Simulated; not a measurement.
{"material": "amorphous SiO₂/largely crystalline HfO₂ with an oxide layer of 50% Lu and 50% Tl", "family": "dipole layers between amorphous silica and largely crystalline hafnia", "design": {"dopant": "Tl", "codopant": "Lu", "share": 50}, "added_cations_1e14_per_cm2": {"Lu": 3.63, "Tl": 3.63}, "method": "Learned potentials made this structure. NEP89 quenched the two films, and PET-MAD relaxed them, and then, with every mass set to 25 u, melted the middle of the stack at 5000 K, held it at 3200 K for 4.5 ps, cooled it to 1400 K in 9 ps and then to 100 K, and relaxed it. r²SCAN at 500 eV (PAW, Γ point, dipole correction) then relaxed it for up to 12 steps, towards 0.12 eV/Å. Atoms tagged 0 stayed where the potentials put them, and those tagged 2 moved as one body. The undoped stacks' and crystalline oxides' values were calculated beforehand in the DFT code, with the same PAW files. A threshold shift is the vacuum step of a blank, which is the same stack with a layer of HfO₂, less this stack's.", "check_against_measurements": "This method missed its check: for six elements, differences between mean shifts were 0.32 V off, where 0.25 was allowed and predicting no change gives 0.44. That supports a large change's direction, and not its size. The other quantities are unchecked. No measured shift was compared for Lu. No measured shift was compared for Tl.", "limits": "There is no silicon channel, gate metal or fixed charge, and the layer was put at the interface by hand. The potentials have no explicit long-range electrostatics. PET-MAD's energies favour large dipoles more than r²SCAN's do, so it probably exaggerates differences between layers. The slab's free faces can set its gap. The melt's height is fixed by an assumed volume for each oxide, which the added thickness mostly repeats.", "note": "This is one small glass. Its step scatters from glass to glass by 0.6 to 1.2 V, depending on the layer, so only the mean of many is a prediction. A state's shares are as the DFT code divides it among the atoms, and another division would give other shares.", "zero_of_the_shifts": "The blank only adds HfO₂ to HfO₂, which should shift nothing, yet its vacuum step lies 0.26 ± 0.05 V from that of the stack with no layer, for an unknown cause. So the zero of these shifts is unsure by about that much, and those from the blank were mostly more negative than the measured ones.", "threshold_shift_of_all_cells_V": {"mean": -0.734, "standard_error": 0.084, "cells": 125, "mean_from_the_stack_with_no_layer": -0.454}, "r2SCAN": {"vacuum_step_hafnia_less_silica_eV": -1.236, "slab_gap_eV": 3.771, "highest_filled_state_shares": {"O": 0.67, "Si": 0.01, "Hf": 0.03, "Lu": 0.02, "Tl": 0.27}, "lowest_empty_state_shares": {"O": 0.39, "Si": 0.0, "Hf": 0.6, "Lu": 0.0, "Tl": 0.01}, "threshold_shift_V": 0.267, "largest_force_left_eV_per_angstrom": 0.101, "dopants": {"Lu": {"effective_coordination_number": 4.51, "oxygen_bond_angstrom": 2.158, "share_of_its_oxygens_on_Si": 0.31, "share_of_its_oxygens_on_Hf": 0.69}, "Tl": {"effective_coordination_number": 3.9, "oxygen_bond_angstrom": 2.718, "share_of_its_oxygens_on_Si": 0.63, "share_of_its_oxygens_on_Hf": 0.37}}, "Si_O_Si_bridges": 45, "oxygens_on_one_Si": 6, "O_O_bonds": 0}, "structure_from_the_learned_potentials": {"cell_angstrom": [10.5, 10.5, 29.0], "elements": "O O O Si O O Si O O Si Si Si O O Si Si O Si O Si O Si Si Si O O Si O Si O O O Si Si O O Si O O Si O O Si O O O O O O O O O O Si O Si Si O O Si O O O O O O O O Si O O O O Hf Hf O O O O O O O O Hf Hf O O Hf O O O Hf O O O O Hf Hf O O O O Hf O Hf O O O Hf O Hf Hf O O O O O Hf Hf Hf O O O Hf Hf O O Hf O Hf O O O Hf O Hf O O O O Hf O Hf O O Lu Tl O O O Lu O O Tl Lu Lu Tl Tl O O", "tags": "0110111100111100010000100000110111010111101111010000110011100111100010102121122122212112121111111122221112222122121112211221221112222211211222111111111111111111", "positions_angstrom": [[9.99, 1.163, 5.293], [6.932, 1.226, 10.785], [5.429, 9.375, 11.003], [6.334, 0.602, 7.083], [10.323, 8.282, 9.238], [9.097, 3.544, 14.834], [8.228, 2.371, 14.133], [1.31, 7.649, 11.41], [8.33, 4.993, 7.786], [7.31, 4.896, 9.05], [0.056, 1.612, 9.169], [4.482, 8.611, 9.865], [7.978, 9.123, 10.344], [3.114, 1.877, 10.12], [10.016, 8.405, 7.674], [2.273, 7.023, 6.903], [2.165, 5.665, 6.005], [7.825, 7.528, 10.767], [5.89, 4.426, 8.369], [10.462, 2.546, 6.082], [2.137, 4.033, 8.074], [7.879, 7.685, 5.86], [5.253, 2.824, 13.585], [8.198, 4.75, 6.169], [9.816, 9.944, 7.173], [5.176, 10.099, 6.531], [4.969, 8.501, 6.753], [7.59, 0.715, 6.064], [7.196, 2.73, 11.368], [7.266, 6.417, 9.69], [8.616, 7.689, 7.297], [5.835, 3.264, 12.106], [2.157, 3.081, 10.68], [0.176, 7.193, 10.401], [2.608, 6.528, 8.428], [7.644, 3.794, 10.201], [9.007, 10.452, 5.848], [2.183, 3.05, 12.286], [2.675, 4.603, 10.409], [7.754, 0.174, 9.859], [2.192, 0.413, 12.008], [3.49, 7.952, 6.308], [5.35, 8.1, 12.094], [9.283, 7.027, 11.245], [9.144, 0.993, 9.628], [4.195, 1.573, 13.288], [8.546, 9.016, 5.096], [8.799, 0.949, 14.642], [6.987, 0.029, 8.448], [0.841, 7.789, 6.952], [8.214, 6.169, 5.326], [1.482, 3.083, 5.721], [4.339, 7.329, 10.938], [2.575, 1.679, 13.087], [6.249, 7.796, 6.015], [5.566, 3.624, 6.97], [1.927, 5.258, 9.127], [6.851, 7.462, 12.066], [1.1, 0.396, 9.455], [2.477, 4.132, 6.49], [10.492, 2.224, 7.665], [8.347, 2.593, 12.499], [3.231, 9.627, 9.738], [0.474, 5.762, 9.624], [4.811, 8.131, 13.59], [5.664, 2.043, 7.283], [4.088, 3.887, 6.342], [4.992, 8.235, 8.342], [2.449, 0.388, 10.348], [6.736, 4.058, 5.922], [0.637, 2.821, 10.129], [9.41, 3.754, 5.739], [3.581, 0.346, 21.89], [9.035, 0.462, 19.821], [2.168, 5.603, 22.375], [5.288, 5.87, 16.45], [2.479, 9.066, 20.103], [8.789, 2.104, 23.855], [8.791, 9.1, 23.856], [2.418, 5.516, 20.194], [1.053, 0.353, 22.09], [6.304, 3.854, 22.09], [0.731, 9.104, 23.902], [6.279, 5.63, 18.254], [10.085, 0.352, 23.482], [10.465, 3.896, 18.161], [0.369, 1.694, 16.8], [2.169, 9.103, 22.375], [2.527, 3.639, 18.243], [8.79, 5.604, 23.857], [7.602, 3.904, 18.257], [9.051, 3.913, 19.712], [4.991, 2.141, 20.074], [7.659, 2.118, 20.238], [7.683, 5.615, 20.221], [5.053, 9.166, 20.061], [3.846, 7.429, 19.761], [6.403, 2.171, 18.625], [8.832, 7.347, 21.898], [3.539, 9.1, 23.848], [8.833, 0.348, 21.899], [0.73, 2.104, 23.903], [1.596, 8.995, 17.784], [5.346, 0.424, 18.274], [1.21, 5.572, 18.466], [6.305, 0.355, 22.09], [3.58, 3.85, 21.892], [1.052, 3.853, 22.087], [4.832, 7.353, 23.477], [10.229, 5.543, 20.02], [7.421, 9.104, 22.383], [2.167, 2.104, 22.375], [8.004, 9.097, 20.048], [5.978, 2.103, 23.903], [5.267, 7.564, 18.255], [5.104, 3.67, 17.992], [10.172, 2.158, 20.015], [4.832, 0.352, 23.475], [10.085, 3.852, 23.481], [1.137, 2.038, 18.628], [2.451, 2.072, 20.292], [1.054, 7.352, 22.089], [6.306, 7.354, 22.092], [3.809, 3.81, 19.794], [4.832, 3.852, 23.476], [5.979, 5.602, 23.904], [0.255, 9.123, 16.294], [6.481, 9.168, 18.417], [2.6, 7.142, 18.178], [7.419, 2.104, 22.382], [3.538, 2.101, 23.846], [3.539, 5.604, 23.847], [0.732, 5.602, 23.902], [10.085, 7.352, 23.481], [2.51, 0.459, 18.235], [9.017, 7.164, 19.728], [3.582, 7.348, 21.89], [4.944, 5.561, 19.777], [0.046, 10.359, 18.74], [8.83, 3.851, 21.899], [7.42, 5.604, 22.384], [5.979, 9.105, 23.903], [3.84, 0.314, 19.793], [7.917, 0.617, 18.11], [1.73, 1.805, 14.433], [4.895, 7.95, 15.815], [2.727, 6.111, 12.731], [3.178, 9.016, 16.455], [4.389, 3.884, 14.415], [6.587, 2.398, 14.446], [0.519, 3.333, 15.534], [6.534, 9.078, 16.45], [1.666, 5.045, 16.303], [0.364, 9.235, 13.135], [9.431, 0.23, 16.472], [3.786, 4.396, 16.328], [3.833, 0.804, 16.089], [9.249, 7.108, 15.931], [7.786, 7.138, 18.138], [0.096, 7.396, 18.403]]}, "structure_after_r2SCAN": {"cell_angstrom": [10.5, 10.5, 29.0], "elements": "O O O Si O O Si O O Si Si Si O O Si Si O Si O Si O Si Si Si O O Si O Si O O O Si Si O O Si O O Si O O Si O O O O O O O O O O Si O Si Si O O Si O O O O O O O O Si O O O O Hf Hf O O O O O O O O Hf Hf O O Hf O O O Hf O O O O Hf Hf O O O O Hf O Hf O O O Hf O Hf Hf O O O O O Hf Hf Hf O O O Hf Hf O O Hf O Hf O O O Hf O Hf O O O O Hf O Hf O O Lu Tl O O O Lu O O Tl Lu Lu Tl Tl O O", "tags": "0110111100111100010000100000110111010111101111010000110011100111100010102121122122212112121111111122221112222122121112211221221112222211211222111111111111111111", "positions_angstrom": [[9.99, 1.163, 5.293], [6.929, 1.166, 10.757], [5.319, 9.224, 11.06], [6.334, 0.602, 7.083], [10.304, 8.266, 9.241], [8.979, 3.218, 14.855], [8.155, 2.11, 14.015], [1.322, 7.586, 11.374], [8.33, 4.993, 7.786], [7.31, 4.896, 9.05], [0.05, 1.561, 9.136], [4.431, 8.512, 9.845], [7.936, 9.08, 10.35], [3.091, 1.811, 10.053], [10.016, 8.405, 7.674], [2.273, 7.023, 6.903], [2.165, 5.665, 6.005], [7.82, 7.488, 10.76], [5.89, 4.426, 8.369], [10.462, 2.546, 6.082], [2.137, 4.033, 8.074], [7.879, 7.685, 5.86], [5.228, 2.571, 13.331], [8.198, 4.75, 6.169], [9.816, 9.944, 7.173], [5.176, 10.099, 6.531], [4.969, 8.501, 6.753], [7.59, 0.715, 6.064], [7.235, 2.679, 11.281], [7.265, 6.404, 9.667], [8.616, 7.689, 7.297], [5.848, 3.199, 11.958], [2.136, 3.002, 10.658], [0.17, 7.153, 10.378], [2.608, 6.528, 8.428], [7.7, 3.756, 10.144], [9.007, 10.452, 5.848], [2.145, 2.88, 12.259], [2.632, 4.54, 10.426], [7.761, 0.123, 9.846], [2.122, 0.269, 11.87], [3.49, 7.952, 6.308], [5.28, 7.836, 11.997], [9.283, 6.994, 11.235], [9.161, 0.922, 9.628], [4.231, 1.306, 12.965], [8.546, 9.016, 5.096], [8.722, 0.644, 14.412], [6.987, 0.029, 8.448], [0.841, 7.789, 6.952], [8.214, 6.169, 5.326], [1.482, 3.083, 5.721], [4.328, 7.134, 10.779], [2.603, 1.474, 12.958], [6.249, 7.796, 6.015], [5.566, 3.624, 6.97], [1.937, 5.245, 9.137], [6.83, 7.341, 12.036], [1.108, 0.344, 9.306], [2.477, 4.132, 6.49], [10.492, 2.224, 7.665], [8.363, 2.521, 12.43], [3.195, 9.53, 9.657], [0.464, 5.733, 9.592], [4.672, 7.668, 13.454], [5.664, 2.043, 7.283], [4.088, 3.887, 6.342], [4.992, 8.235, 8.342], [2.429, 0.311, 10.234], [6.736, 4.058, 5.922], [0.616, 2.744, 10.122], [9.41, 3.754, 5.739], [3.676, -0.497, 21.52], [9.114, -0.358, 19.461], [2.263, 4.76, 22.005], [5.362, 5.058, 16.141], [2.565, 8.251, 19.763], [8.884, 1.262, 23.485], [8.886, 8.257, 23.486], [2.485, 4.66, 19.837], [1.148, -0.489, 21.72], [6.399, 3.012, 21.72], [0.826, 8.261, 23.532], [6.351, 4.789, 17.898], [10.18, -0.49, 23.112], [10.479, 3.117, 17.752], [0.301, 0.863, 16.496], [2.264, 8.26, 22.005], [2.537, 2.786, 17.866], [8.885, 4.762, 23.487], [7.634, 3.062, 17.905], [9.101, 3.084, 19.337], [5.058, 1.314, 19.723], [7.727, 1.287, 19.869], [7.744, 4.776, 19.858], [5.139, 8.351, 19.717], [3.923, 6.615, 19.399], [6.435, 1.345, 18.271], [8.927, 6.505, 21.528], [3.634, 8.258, 23.478], [8.928, -0.494, 21.529], [0.825, 1.261, 23.533], [1.593, 8.184, 17.391], [5.395, -0.408, 17.903], [1.242, 4.812, 18.152], [6.4, -0.487, 21.72], [3.674, 3.007, 21.522], [1.146, 3.01, 21.717], [4.927, 6.51, 23.107], [10.273, 4.714, 19.666], [7.516, 8.261, 22.013], [2.262, 1.261, 22.004], [8.075, 8.268, 19.692], [6.073, 1.26, 23.533], [5.325, 6.778, 17.892], [5.12, 2.835, 17.635], [10.239, 1.347, 19.626], [4.927, -0.491, 23.105], [10.18, 3.01, 23.111], [1.206, 1.155, 18.256], [2.526, 1.222, 19.918], [1.149, 6.51, 21.719], [6.4, 6.512, 21.722], [3.849, 2.972, 19.416], [4.927, 3.01, 23.106], [6.074, 4.76, 23.534], [0.23, 8.382, 15.923], [6.564, 8.357, 18.087], [2.656, 6.329, 17.855], [7.514, 1.261, 22.012], [3.632, 1.258, 23.475], [3.634, 4.762, 23.477], [0.827, 4.759, 23.532], [10.179, 6.509, 23.111], [2.575, -0.376, 17.844], [9.067, 6.339, 19.37], [3.676, 6.506, 21.52], [4.993, 4.734, 19.388], [0.143, 9.516, 18.447], [8.924, 3.009, 21.529], [7.515, 4.761, 22.014], [6.074, 8.262, 23.533], [3.9, -0.523, 19.42], [7.971, -0.214, 17.762], [1.872, 1.47, 14.373], [4.951, 7.15, 15.574], [2.539, 5.966, 12.86], [3.172, 8.175, 16.093], [4.259, 3.58, 14.087], [6.509, 2.108, 14.245], [0.391, 2.742, 15.516], [6.653, 8.281, 16.112], [1.646, 4.435, 16.066], [0.294, 9.156, 12.988], [9.338, -0.521, 16.046], [3.732, 3.706, 16.064], [3.965, -0.085, 15.632], [9.202, 6.289, 15.493], [7.84, 6.295, 17.784], [0.142, 6.617, 18.07]]}, "run_times": ["melt and quench of 2 cells with the learned potential PET-MAD, 64 runs (160 atoms): 1,968 to 5,215 s each on 4 vCPUs (AMD EPYC, Intel Xeon).", "r²SCAN relaxation, 125 runs (160 atoms): 128 to 1,288 s each on 16 vCPUs (AMD EPYC, Intel Xeon).", "HSE06 single point, 4 runs (160 atoms): 514 to 918 s each on 16 vCPUs (AMD EPYC, Intel Xeon)."]}